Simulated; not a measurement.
{"formula": "UMn2Si2", "space_group": "I4/mmm", "property": "surface energy and work function", "of": {"face": "(1 0 1)", "terminations": ["Mn, with Si at 0.56 Å beneath it as cut", "U, with Mn at 0.91 Å beneath it as cut"]}, "method": {"name": "r²SCAN on a slab", "program": "dft", "known_error": "In our r²SCAN tests on four faces of Fe and Ni, work functions were 0.25 to 1.0 eV too low, and Fe's mean surface energy matched measurement; other magnets' are untested."}, "notes": ["Its f electrons can settle in other orbitals than the crystal's, which isn't checked directly. In our tests that moved a metal's surface energy by about 0.1 J/m², and made an oxide's far too high.", "The surface stress is rough: in our test on one face of a metal, it went from 0.8 to 1.9 N/m with the mesh and the thickness.", "The moments are sizes, for each element's outermost atoms, however deep those lie. Each is within a sphere whose radius is about 0.4 of its atom's shortest bond, so a change in that bond at the face changes the value by that alone.", "The cut breaks 18.2 U–Mn (3.24 to 3.35 Å), 18.2 U–Si (3.06 to 3.08 Å), 9.1 Mn–Mn (2.79 Å) and 9.1 Mn–Si (2.46 Å) bonds per nm², for the two new faces together.", "The slab's two sides differ, so its energy and stress are their means, and any pair of numbers is in the order of the terminations.", "The slab is bare and stoichiometric. A learned potential (PET-OMat) chose its cut and starting positions, from which r²SCAN relaxed it, with its middle held. A reconstruction may have been missed, and no other thickness was tried.", "The values leave out spin–orbit coupling.", "The remaining notes are on the crystal's structure and ground state.", "A partly filled 5f shell has several states in r²SCAN, and a calculation can end in one that is up to 0.1 eV per atom above the lowest, with another gap and another ranking of the magnetic orders. In our tests, r²SCAN's volumes for metals with moments on uranium ran from 4% too small to 7% too large.", "DFT can miss strong correlation in the 5f bands of uranium, so the real states at the Fermi level may be quite different.", "r²SCAN can give a metal moments that are too large, or that the real one lacks, and can choose the wrong order.", "r²SCAN's large moments on Mn made several metals' volumes over 5% too large in our tests."], "caution": "Some of these results are doubtful; see the notes after them.", "structure": {"cell": {"a": 4.004, "c": 10.366}, "sites": [["U", "2a", 0, 0, 0], ["Mn", "4d", 0, 0.5, 0.25], ["Si", "4e", 0, 0, 0.3858]], "relaxed_in": "r²SCAN", "starting_structure": "a measured one from the Crystallography Open Database", "slab": {"atoms": 20, "thickness_A": 15.1, "surface_cell": {"a": 3.99, "b": 5.87, "gamma": 109.9}}}, "values": {"mean_surface_energy_J_per_m2": 2.04, "work_function_eV": [4.14, 2.68], "mean_tensile_surface_stress_averaged_over_directions_N_per_m": -0.1, "outer_atoms_move_out_from_slab_middle_A": [{"Mn": -0.26}, {"U": -0.16}], "moment_within_spheres_of_topmost_atoms_μB": [{"Mn": 3.33, "U": 2.37}, {"Mn": 3.41, "U": 2.64}], "their_moment_within_spheres_in_the_crystal_μB": [{"Mn": 3.13, "U": 2.31}, {"Mn": 3.13, "U": 2.31}]}, "ground_state": {"method": "r²SCAN", "program": "dft", "energy_above_hull_meV_per_atom": 0, "magnetic_order": "antiferromagnetic"}, "notes_on_the_results": {"notes": ["Those differ slightly, which adds to the error of any difference between the runs, and can by itself fail a check.", "The final run leaves forces of up to 0.22 eV/Å, so the slab isn't fully relaxed.", "The slab was started in the crystal's magnetic order, and no other was tried, but the spins of some Mn atoms near a face turned over.", "The crystal itself has a stress across the face that comes to 0.5 N/m, so the surface stress may be off by about as much.", "Another cut of this face, which the learned potential puts about as low or lower, wasn't calculated to the end or failed a check.", "The remaining notes are on the crystal's structure and ground state.", "Its volume ends 6% larger than in the measured structure from which it began, which is beyond the usual error.", "The ground state's moments on uranium are the spins alone, without the orbital moments that spin–orbit coupling brings. The real moments on uranium, and their order, may be quite different, and in many such metals they vanish.", "In its magnetic order, a distortion strains the crystal by up to 1.3% and shifts atoms by up to 0.03 Å, which is averaged out in the structure that is given.", "Spin–orbit coupling takes the ground state's density of states at the Fermi level from 0.38 to 0.51 per eV per atom."]}, "run_times": {"this_property": ["The learned potential PET-OMat, first guess at the structure, which DFT may not use (10 atoms): 9 s on 4 vCPUs (Intel Xeon).", "The learned potential PET-OMat, screening and relaxations of candidate slabs, 3 runs (at most 96 atoms): from 39 s (1 face) to 4.7 min (12 faces) on 16 vCPUs, summing to 6.1 min.", "r²SCAN relaxation in a fixed cell, 2 runs (spin-polarised, cell with vacuum): 4.7 min (20 atoms, 50 k-points, 6 steps) and 12 min (40 atoms, 30 k-points, 10 steps) on 16 vCPUs (Intel Xeon).", "r²SCAN single point, 4 runs (spin-polarised): from 2.2 min (10 atoms, 1,764 k-points) to 8.8 min (20 atoms, 98 k-points, cell with vacuum) on 16 vCPUs (Intel Xeon), summing to 21 min.", "r²SCAN single point, with its SCF unconverged, 2 runs (spin-polarised, cell with vacuum): 26 min (20 atoms, 196 k-points) and 85 min (40 atoms, 56 k-points) on 16 vCPUs (Intel Xeon).", "r²SCAN single point, 2 runs (spin-polarised, cell with vacuum): 46 min (20 atoms, 196 k-points) and 80 min (40 atoms, 56 k-points) on 32 vCPUs (Intel Xeon).", "r²SCAN relaxation in a fixed cell (20 atoms, 100 k-points, spin-polarised, cell with vacuum, 20 steps): 51 min on 16 vCPUs (Intel Xeon).", "r²SCAN relaxation in a fixed cell, unfinished (40 atoms, 35 k-points, spin-polarised, cell with vacuum): 5.0 h on 16 vCPUs (Intel Xeon).", "Together these used 202 vCPU-hours.", "These runs were for 4 cuts of its faces together."]}}